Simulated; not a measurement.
{"formula": "WTe2", "space_group": "Pmn2_1", "property": "relaxed structure and ground state", "method": {"name": "r²SCAN", "program": "dft", "spin_orbit_shift_from": {"band gap": "r²SCAN+SOC", "formation energy": "r²SCAN+SOC"}, "in_general": "The crystal is relaxed with density functional theory in a plane-wave PAW code, using r²SCAN, a meta-GGA functional, with spin. DFT starts from a learned potential's guess (PET-MAD or PET-OMat) where that lies near the starting structure, and from the starting structure too where the guess goes far. A few collinear magnetic orders are tried wherever a moment survives, and the relaxation keeps the starting symmetry unless such an order lowers it. All this is at 0 K, for perfectly ordered crystals, without zero-point energy, spin–orbit coupling, a Hubbard U or long-range dispersion forces."}, "structure": {"cell": {"a": 3.512, "b": 6.304, "c": 15.097}, "sites": [["W", "2a", 0, 0.0703, 0], ["W", "2a", 0, 0.574, 0.4863], ["Te", "2a", 0, 0.1781, 0.3964], ["Te", "2a", 0, 0.3288, 0.8557], ["Te", "2a", 0, 0.6744, 0.0899], ["Te", "2a", 0, 0.8325, 0.6305]], "relaxed_in": "r²SCAN", "starting_structure": "a calculated one from the Materials Project", "before_relaxation": {"space_group": "Pmn2_1", "cell": {"a": 3.519, "b": 6.302, "c": 15.006}, "sites": [["W", "2a", 0, 0.044, 0], ["W", "2a", 0, 0.6004, 0.4856], ["Te", "2a", 0, 0.2042, 0.3955], ["Te", "2a", 0, 0.3027, 0.8545], ["Te", "2a", 0, 0.648, 0.0901], ["Te", "2a", 0, 0.8577, 0.6312]]}}, "values": {"volume_Å3_per_atom": 27.86, "density_g_per_cm3": 8.72, "formation_energy_eV_per_atom": -0.12, "cohesive_energy_eV_per_atom": 4.29, "band_gap_eV": 0.0, "formation_energy_with_spin_orbit_eV_per_atom": -0.102, "band_gap_with_spin_orbit_eV": 0.0, "magnetic_order": "none"}, "notes_on_the_results": {"notes": ["Relaxed WTe₂: space group Pmn2_1, which is within 0.1 Å of space group Pnma, 12 atoms in the primitive cell, 27.86 Å³ per atom, 8.72 g/cm³", "Neighbours: W1 has 6 Te at 2.71 to 2.84 Å and 4 W (2 at 2.86 and 2 at 3.51 Å) [WTe₆ octahedron, angles 77 to 117°]. W2 has 6 Te at 2.71 to 2.84 Å and 4 W (2 at 2.86 and 2 at 3.51 Å) [WTe₆ octahedron, angles 77 to 117°]. Te1 has 3 W (2 at 2.83 and 1 at 2.84 Å). Te2 has 3 W (2 at 2.71 and 1 at 2.72 Å). Te3 has 3 W (2 at 2.83 and 1 at 2.84 Å). Te4 has 3 W (2 at 2.71 and 1 at 2.72 Å).", "The strongest bonds, judged by their lengths, form layers, and the shortest contact between those is Te–Te at 4.38 Å.", "Formation energy: −0.120 eV per atom, from bcc W (space group Im-3m) and trigonal Te (space group P3_121).", "Magnetism: no moments. No lower state came from starting with parallel spins.", "Band gap (r²SCAN): none, as the valence and conduction bands overlap, by at least 0.16 eV. The density of states at the Fermi level, averaged over about 0.1 eV, is 0.11 per eV per atom.", "Band gap in r²SCAN, with spin–orbit coupling: none, as the valence and conduction bands overlap by at least 0.09 eV. Without it there is none, as they overlap by at least 0.16 eV. The two overlaps come from different k-points, so a change in them needn't all be the coupling's. The coupling lowers the density of states at the Fermi level by 0.01 per eV per atom, to 0.10.", "In r²SCAN the coupling raises the formation energy by 0.018 eV per atom, to −0.102."]}, "run_times": {"this_calculation": ["r²SCAN single point, 4 runs (12 atoms): from 17 s (100 k-points, light settings) to 35 s (100 k-points, spin-polarised, light settings) on 4 vCPUs (AMD EPYC), summing to 1.8 min.", "r²SCAN relaxation, 3 runs (12 atoms): from 9 s (120 k-points, 2 steps) to 29 s (120 k-points, 9 steps) on 16 vCPUs (AMD EPYC), summing to 66 s.", "r²SCAN single point with band energies, 2 runs (12 atoms, 140 k-points): 25 s (bands at 156 k-points) and 81 s (bands at 423 k-points) on 16 vCPUs.", "r²SCAN single point with band energies, 2 runs (12 atoms, 140 k-points, bands at 17 k-points): 37 to 40 s each on 4 vCPUs (AMD EPYC).", "r²SCAN single point with density of states (12 atoms, 64 k-points, 512-point k-mesh for the density of states): 20 s on 16 vCPUs (AMD EPYC).", "r²SCAN+SOC single point with density of states (12 atoms, 64 k-points, 512-point k-mesh for the density of states): 2.7 min on 16 vCPUs (AMD EPYC).", "r²SCAN+SOC single point with band energies (12 atoms, 64 k-points, bands at 15 k-points): 25 s on 16 vCPUs (AMD EPYC).", "Together these used 1.9 vCPU-hours."]}}